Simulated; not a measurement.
{"formula": "NiAsSe", "space_group": "P2_1/c", "property": "electric field gradients and quadrupole couplings", "method": {"name": "r²SCAN", "program": "our DFT code", "known_error": "In our tests on 74 crystals, none a known magnet or with a U, 83 quadrupole couplings lay typically 10% from the measured ones, but small ones can be far off, and in four salts with nearly degenerate d orbitals Fe's Mössbauer splittings were mostly 1.6 to 3 times too large."}, "notes": ["The gradients are for atoms at rest. Vzz is the tensor's principal value of largest size. A coupling is the size of eQVzz/h, for the isotope's tabulated quadrupole moment Q (Stone, IAEA, INDC(NDS)-0833, 2021).", "The gradient at Ni is less sure than the known error says. In our repeats of gradients over 0.3 × 10²¹ V/m² that passed our other checks, our DFT code's and VASP's sizes differed by over a quarter at 17 of 48 sites of Ni and 12 of 44 of Ir, against 4% of all others."], "caution": "Some of these results are doubtful; see the notes after them.", "values": {"sites": {"Ni": {"Vzz_1e21_V_per_m2": 2.26, "asymmetry": 0.15, "isotope": "61Ni", "quadrupole_coupling_size_MHz": 8.84, "highest_NQR_line_MHz": 4.44}, "As": {"Vzz_1e21_V_per_m2": 19.6, "asymmetry": 0.25, "Vzz_axis": "towards a neighbouring Se", "isotope": "75As", "quadrupole_coupling_size_MHz": 147, "highest_NQR_line_MHz": 74.5}, "Se": {"Vzz_1e21_V_per_m2": 13.4, "asymmetry": 0.67}}}, "structure": {"cell": {"a": 6.059, "b": 5.827, "c": 6.032, "beta": 105.04}, "sites": [["Ni", "4e", 0.2475, 0.0042, 0.2526], ["As", "4e", 0.1393, 0.1278, 0.8603], ["Se", "4e", 0.3501, 0.625, 0.1536]], "relaxed_in": "r²SCAN", "starting_structure": "a calculated one from the Alexandria database"}, "ground_state": {"method": "r²SCAN", "program": "our DFT code", "energy_above_hull_meV_per_atom": 0, "magnetic_order": "ferromagnetic", "kind_of_order_is_decided_in_this_method": false}, "notes_on_the_results": {"notes": ["The run for the nuclei lost most of the crystal's weak moments, so its values aren't those of the magnetic state.", "By Löwdin's projections, As's p orbital along the axis of Vzz holds 0.91 electrons, and the two across it 1.22 each on average. These counts move charge from anions to cations, so they compare only between sites with like neighbours, and to about 0.03 electron. In our tests such counts followed large changes of a gradient, but not always those of about 10%.", "At Ni and Se, a coarser mesh of k-points may change the gradient by up to a quarter, or by 0.04 × 10²¹ V/m² where it is small.", "The remaining notes are on the crystal's structure and ground state.", "The magnetic order is undecided, since the lowest states are too close to rank with confidence. DFT often gives a metal weak moments that the real one lacks, so this one's may not be real."]}, "run_times": {"this_property": ["Our DFT code, r²SCAN single point with electric field gradients, 2 runs (12 atoms, spin-polarised): 2.1 min (448 k-points) and 10 min (924 k-points) on 16 vCPUs (Intel Xeon).", "Our DFT code, r²SCAN single point (12 atoms, 448 k-points, spin-polarised): 2.5 min on 16 vCPUs (Intel Xeon).", "Together these used 4.0 vCPU-hours."]}}